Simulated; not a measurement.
{"formula": "La2MgAu4Si3", "space_group": "P-4m2", "property": "electric field gradients and quadrupole couplings", "method": {"name": "r²SCAN", "program": "dft", "known_error": "These runs use's own PAW data, which differ from the ground state's."}, "notes": ["The gradients are for atoms at rest. Vzz is the tensor's principal value of largest size. A coupling is the size of eQVzz/h, for the isotope's tabulated quadrupole moment Q (Stone, IAEA, INDC(NDS)-0833, 2021). A site's number counts its element's sites in the structure's order.", "Spin–orbit coupling is left out, which can move the gradients at and beside Au. In our tests it moved some heavy elements' by next to nothing, and Bi's in Bi₂Se₃ by over half."], "caution": "Some of these results are doubtful; see the notes after them.", "values": {"sites": {"La": {"Vzz_1e21_V_per_m2": 7.0, "asymmetry": 0.87, "isotope": "139La", "quadrupole_coupling_size_MHz": 34.9, "highest_NQR_line_MHz": 6.86}, "Mg": {"Vzz_1e21_V_per_m2": -0.74, "asymmetry": 0.0, "isotope": "25Mg", "quadrupole_coupling_size_MHz": 3.57, "highest_NQR_line_MHz": 1.07}, "Au1": {"Vzz_1e21_V_per_m2": -17.6, "asymmetry": 0.0, "Vzz_axis": "along c", "isotope": "197Au", "quadrupole_coupling_size_MHz": 232, "highest_NQR_line_MHz": 116}, "Au2": {"Vzz_1e21_V_per_m2": -13.3, "asymmetry": 0.0, "Vzz_axis": "along c", "isotope": "197Au", "quadrupole_coupling_size_MHz": 176, "highest_NQR_line_MHz": 87.9}, "Au3": {"Vzz_1e21_V_per_m2": 12.9, "asymmetry": 0.09, "Vzz_axis": "at right angles to c", "isotope": "197Au", "quadrupole_coupling_size_MHz": 171, "highest_NQR_line_MHz": 85.5}, "Si1": {"Vzz_1e21_V_per_m2": -0.78, "asymmetry": 0.0}, "Si2": {"Vzz_1e21_V_per_m2": -0.85, "asymmetry": 0.86}}}, "structure": {"cell": {"a": 4.358, "c": 10.67}, "sites": [["La", "2g", 0, 0.5, 0.2627], ["Mg", "1a", 0, 0, 0], ["Au", "1c", 0.5, 0.5, 0.5], ["Au", "1d", 0, 0, 0.5], ["Au", "2g", 0, 0.5, 0.862], ["Si", "1b", 0.5, 0.5, 0], ["Si", "2g", 0, 0.5, 0.6319]], "relaxed_in": "r²SCAN", "starting_structure": "a calculated one from the Alexandria database"}, "ground_state": {"method": "r²SCAN", "program": "dft", "energy_above_hull_meV_per_atom": 38, "magnetic_order": "none"}, "notes_on_the_results": {"notes": ["By Löwdin's projections in the DFT code, Au1's d orbitals hold 9.56 electrons, and dxy + dx²−y² − (dxz + dyz)/2 − dz² is +0.05, with z along the axis of Vzz; Au2's d orbitals hold 9.56 electrons, and dxy + dx²−y² − (dxz + dyz)/2 − dz² is +0.03, with z along the axis of Vzz; Au3's d orbitals hold 9.58 electrons, and dxy + dx²−y² − (dxz + dyz)/2 − dz² is −0.05, with z along the axis of Vzz. These counts move charge from anions to cations, so they compare only between sites with like neighbours, and to about 0.03 electron. A positive imbalance makes Vzz more positive, but uneven p orbitals, which aren't counted, often outweigh it.", "The gradient at Au1, Au2 and Au3 is less sure than the known error says. Those of linear gold(I) were 11 to 38% too small, and those of square-planar gold(III) up to 1.9 mm/s off, most of all where the measured one is near zero.", "At La, Mg, Si1 and Si2, a coarser mesh of k-points may change the gradient by up to a quarter, or by 0.04 × 10²¹ V/m² where it is small.", "Where the asymmetry is near 1, Vzz's sign and axis say little."]}, "run_times": {"this_property": ["r²SCAN single point with electric field gradients (10 atoms, 1,960 k-points): 3.4 min on 4 vCPUs (Intel Xeon).", "r²SCAN single point with electric field gradients on a coarser k-mesh as a check (10 atoms, 968 k-points): 54 s on 4 vCPUs (Intel Xeon).", "r²SCAN single point (10 atoms, 432 k-points): 67 s on 4 vCPUs (Intel Xeon).", "Together these used 21 vCPU-minutes."]}}